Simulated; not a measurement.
{"formula": "TiS2", "space_group": "P6_3mc", "property": "band gap", "method": {"name": "HSE06, without phonons or spin–orbit coupling, but for the values that name the coupling", "program": "dft"}, "structure": {"cell": {"a": 3.411, "c": 11.697}, "sites": [["Ti", "2b", "1/3", "2/3", 0], ["S", "2a", 0, 0, 0.1205], ["S", "2b", "1/3", "2/3", 0.3801]], "relaxed_in": "r²SCAN+rVV10", "starting_structure": "a calculated one from the Open Quantum Materials Database"}, "values": {"band_gap_eV": 0.72, "gap_type": "indirect", "valence_top_at": "Γ", "conduction_bottom_at": "M", "least_direct_gap_eV": 1.15, "least_direct_gap_at": "Γ", "band_gap_with_spin_orbit_eV": 0.68}, "measured": ["Measured on TiS2 (P-3m1): band gap 0.2 eV (approximate, degenerate semiconductor).", "Measured on TiS2 (C6 (CdI2 type), P-3m1): optical gap 0.7 eV (298 K, near-stoichiometric, slightly Ti-rich).", "Measured on TiS2 (C6, P-3m1): optical gap 0.7 eV (298 K, Ti1+xS2, x near 0)."], "ground_state": {"method": "r²SCAN+rVV10", "program": "dft", "energy_above_hull_meV_per_atom": 6, "band_gap_eV": 0.23, "magnetic_order": "none"}, "notes_on_the_results": {"notes": ["The gap with spin–orbit coupling is HSE06's, less the 0.04 eV that the coupling takes from the gap in r²SCAN on this structure.", "The remaining notes are on the crystal's structure and ground state.", "The crystal lies 6 meV per atom above another structure of this formula, one from the Materials Project in space group P-3m1."], "on_the_method": {"known_error": "In our tests on 27 semiconductors to which it gave under 1 eV, HSE06 missed the measured gap by 0.2 eV on average."}}, "run_times": {"this_property": ["HSE06 single point with band energies (6 atoms, 192 k-points, bands at 3 k-points): 21 s on 16 vCPUs (AMD EPYC).", "HSE06 single point (6 atoms, 192 k-points): 21 s on 16 vCPUs (AMD EPYC).", "r²SCAN single point, 2 runs (6 atoms): 6 s (98 k-points) and 10 s (484 k-points) on 4 vCPUs (AMD EPYC).", "r²SCAN single point with band energies, 2 runs (6 atoms, 243 k-points): 7 s (bands at 16 k-points) and 13 s (bands at 109 k-points) on 4 vCPUs (AMD EPYC).", "r²SCAN+SOC single point with band energies (6 atoms, 192 k-points, with a search for the band edges over many further k-points): 9 s on 16 vCPUs (AMD EPYC).", "Together these used 16 vCPU-minutes.", "Of these, the runs added for a study of the band edges with spin–orbit coupling (methods run: r²SCAN, r²SCAN+SOC) used 4.8 vCPU-minutes.", "A calculation may also rest on runs that weren't added for it."]}}